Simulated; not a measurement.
{"formula": "Ba2Sr2Ag3", "space_group": "C2/m", "property": "orbital make-up of the electronic states", "method": {"name": "r²SCAN, with Löwdin's projections of the states", "program": "our DFT code", "known_error": "In our tests on 61 crystals, our DFT code and VASP agreed within 0.05 eV on a centre and 1 point on a share nine times in ten, but another choice of orbitals often changes a share by 10 to 60% of itself, and typically moves a centre by 0.1 eV, or by 0.3 for an early metal's d and 0.7 for a metal's p."}, "notes": ["Our DFT code projects the states on free atoms' orbitals, made orthogonal by Löwdin's method, and our own script averages over energy, so counts and shares are approximate.", "A shell's centre is the mean energy of the middle 80% of its filled states, over all its element's atoms, and its marks are the means around their 10% and 90% points. Its count includes its share of the bonds, so a formally empty shell has one too.", "Energies are from the Fermi level, and states are counted down to −12 eV, or −17 for Ba 5p. A shell may have gaps between its marks, so its centre is a mean and needn't be a level. Weight in a distant band can pull a mark far out, and the centre too.", "Densities of states are of both spins, and are converged to about 5%, except beside narrow peaks and in dips. Those at the Fermi level are averaged over about 0.1 eV, so beside a steep edge they take in its tail.", "The rest of the states lies in shells that aren't named, such as most elements' outer s, or in no orbital, as between the atoms. Most metals' empty p shells aren't projected on, so their neighbours' counts and shares take in part of that weight.", "The empty d shells of Ba and Sr are projected on for the shares, and not for the counts.", "The d shells of Ba and Sr are wide enough to take in part of the neighbours' states, so their weight at the Fermi level can be too high.", "These states are calculated without spin–orbit coupling, which would split Ba 5p."], "values": {"filled_shells": {"Ba 5p": {"electrons_per_atom": 6.0, "centre_eV": -14.56, "lower_mark_eV": -14.6, "upper_mark_eV": -14.5}, "Ag 4d": {"electrons_per_atom": 9.9, "centre_eV": -5.08, "lower_mark_eV": -5.6, "upper_mark_eV": -4.5}}, "states_at_the_fermi_level_per_eV_per_atom": 0.71, "mean_states_per_eV_per_atom_in_ranges_from_the_fermi_level": {"−1.5 to 0 eV": 0.47, "−0.3 to 0 eV": 0.6, "0 to 0.3 eV": 0.79, "0 to 1.5 eV": 1.11}, "shares_at_the_fermi_level_percent": {"Ba 5d": 36, "Sr 4d": 28, "Ag 4d": 1, "the rest": 34}, "states_at_the_fermi_level_per_eV_per_atom_of_its_element": {"Ba 5d": 0.9, "Sr 4d": 0.71, "Ag 4d": 0.021}}, "structure": {"cell": {"a": 16.321, "b": 4.687, "c": 7.583, "beta": 93.68}, "sites": [["Ba", "4i", 0.3649, 0, 0.8309], ["Sr", "4i", 0.1067, 0, 0.6638], ["Ag", "2a", 0, 0, 0], ["Ag", "4i", 0.26, 0, 0.4004]], "relaxed_in": "r²SCAN", "starting_structure": "a calculated one from the Alexandria database"}, "ground_state": {"method": "r²SCAN", "program": "our DFT code", "energy_above_hull_meV_per_atom": 74, "magnetic_order": "none"}, "notes_on_the_results": {"notes": ["Within 1.5 eV of the Fermi level the density of states, per eV and atom and averaged over about 0.1 eV, is highest (1.75) at +0.70 eV. It stays above half of that from +0.28 to +1.18 eV. Within 1.5 eV of the Fermi level it is lowest (0.24) at −1.35 eV."]}, "run_times": {"this_property": ["Our DFT code, r²SCAN single point with density of states, 2 runs (7 atoms, 320 k-points, 2,025-point k-mesh for the density of states): 48 s to 1.9 min each on 16 vCPUs.", "Of these, the runs added for the analysis of the shells (methods run: r²SCAN) used 30 vCPU-minutes.", "Of these, the runs added for the analysis of the Fermi level (methods run: r²SCAN) used 13 vCPU-minutes.", "A calculation may also rest on runs that weren't added for it."]}}